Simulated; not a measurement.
{"material": "amorphous Bi₆₉La₂₂Ti₉ oxide", "family": "optical oxide films and glasses", "design": {"base": "Bi", "second": "Ti", "second_percent": 9, "third": "La", "third_percent": 22, "fourth": null, "fourth_percent": 0}, "nominal_atomic_percent": {"Bi": 27.11, "La": 8.64, "O": 60.71, "Ti": 3.54}, "method": "One cell of this glass, which learned potentials quenched from the melt and DFT then relaxed. One cell's values scatter about the glass's. Springs kept the hot anions from pairing. So fast a quench leaves more disorder than a real glass has, and the composition may really crystallise or unmix. VASP then calculated the cells in r²SCAN+rVV10 at one k-point, without spin. A cell counts as relaxed if no force is over 0.15 eV/Å. A learned potential proposes how the ions follow a strain or a field, and directions in which it slides are pinned. That can leave one cell's modulus a fifth too high. The moduli are Voigt's averages, an upper bound. Neighbours are counted within 1.32 times the cation's usual distance to its three nearest anions, and their means are over the cations. The mean bond length averages each kind of bond's median. The formation energy is from the elements' crystals and molecules, whose runs had their own cutoff and k-meshes, with no correction. ε∞ and the Born charges are plain r²SCAN's. ε∞ and the Born charges are from our DFT code, by perturbation theory on a 3×3×3 mesh, and the ions' part of κ from its r²SCAN+rVV10 forces at one k-point. For the charges and the ions' part, our DFT code first relaxed each cell's atoms and volume again, in r²SCAN+rVV10. ε∞, the other values and any relaxed structure shown are of the cells as VASP had relaxed them. The spectrum is VASP's r²SCAN+U, with a U of 3 eV on La's 4f shell, in Dudarev's form. It is of independent electrons on a 2×2×2 mesh, with the empty bands raised by HSE06's shift from r²SCAN+U's levels. Tauc's line is fitted where α is 30,000 to 200,000 per cm, and no gap is given where it ends well below the cells' lowest transitions. The index is at 633 nm, from our DFT code's ε∞, with that spectrum's dispersion.", "check_against_measurements": {"summary": "Against measurements on dense films and bulk glasses of oxides and oxynitrides, this method's mean error, and its root-mean-square error in a change, were: density 1% low and 5% (45 cases); Young's modulus 18% low and 21% (29 cases); index 1% high and 3% (34 cases); dielectric constant κ 3% low and 37% (76 cases); Tauc gap 13% low and 23% (31 cases, and 1 with no value). Over amorphous materials of all sorts, they were 1% high and 2% for 50 bond lengths, and 1% high and 13% for 53 coordination numbers. No formation energy or thermal conductivity was compared. Those cases had ε∞, the Born charges and the forces from VASP, so the index and κ with our DFT code's haven't been compared with measurements. Those cases had no U on La, so the Tauc gap and the index with it haven't been compared with measurements.", "properties": {"density": {"bar": "met", "least_change_taken_as_resolved": "12%"}, "Young's modulus": {"bar": "missed, with an error in a change of 21% (23% among films), against a bar of 11% and 64% for predicting no change", "least_change_taken_as_resolved": "26%"}, "refractive index": {"bar": "missed, with an error in a change of 4.1% among films, against a bar of 3.5% and 19% for predicting no change", "least_change_taken_as_resolved": "7%"}, "dielectric constant κ": {"bar": "missed, with an error in a change of 37% (45% among films), against a bar of 15% and 90% for predicting no change", "least_change_taken_as_resolved": "57%"}, "Tauc gap": {"bar": "missed, with an error in a change of 23%, against a bar of 9% and 39% for predicting no change", "least_change_taken_as_resolved": "26%"}, "mean bond length": {"bar": "missed, with an error in a change of 2.7% among films, against a bar of 2% and 22% for predicting no change", "least_change_taken_as_resolved": "4%"}, "mean coordination number": {"bar": "missed, with an error in a change of 13% (15% among films), against a bar of 10% and 69% for predicting no change", "least_change_taken_as_resolved": "17%"}}}, "atoms_in_the_cell": {"Bi": 27, "La": 9, "O": 60, "Ti": 3}, "density_g_per_cm3": 7.214, "youngs_modulus_gpa": null, "mean_coordination": 5.205, "mean_bond_length_angstrom": 2.286, "formation_energy_ev_per_atom": -2.006, "static_dielectric_constant": 20.846, "refractive_index": 2.234, "tauc_gap_ev": 3.214, "bulk_modulus_gpa": null, "shear_modulus_gpa": null, "electronic_dielectric_constant": 4.669, "hse06_gap_between_levels_at_gamma_ev": 3.248, "failures": [], "structure_from_the_learned_potential": {"cubic_cell_side_angstrom": 12.469, "positions_angstrom": {"Bi": [[11.929, 0.634, 7.401], [5.802, 10.021, 7.547], [0.481, 11.577, 4.041], [2.096, 3.366, 7.462], [0.113, 12.071, 10.634], [8.971, 7.956, 6.708], [5.526, 3.04, 7.343], [2.78, 12.422, 6.382], [5.017, 4.141, 10.796], [1.898, 3.489, 11.902], [2.066, 5.746, 4.144], [9.891, 1.481, 2.456], [8.189, 5.673, 9.313], [3.471, 9.002, 4.707], [2.442, 9.648, 10.534], [5.941, 11.723, 3.531], [9.688, 7.598, 0.0], [8.03, 1.93, 10.101], [6.123, 7.786, 11.124], [6.917, 7.787, 2.523], [5.243, 4.26, 2.505], [7.628, 11.411, 11.942], [8.717, 11.876, 5.654], [11.752, 5.782, 6.662], [3.919, 7.269, 8.536], [10.75, 7.815, 3.75], [0.426, 6.326, 10.406]], "La": [[3.38, 6.876, 0.774], [8.32, 4.247, 0.442], [11.366, 3.346, 10.068], [4.231, 0.329, 9.732], [11.926, 5.116, 1.311], [9.158, 3.165, 6.74], [0.165, 9.609, 7.35], [12.461, 2.891, 4.426], [8.97, 4.861, 3.671]], "O": [[6.123, 5.813, 10.004], [6.918, 5.592, 2.343], [8.054, 6.442, 11.601], [7.865, 1.27, 6.091], [8.18, 0.313, 3.611], [5.32, 2.383, 9.361], [0.243, 1.343, 9.323], [9.827, 2.535, 4.361], [8.727, 0.683, 11.723], [3.991, 7.163, 10.892], [7.665, 2.822, 2.537], [11.894, 7.642, 1.238], [1.81, 8.868, 0.019], [6.842, 10.934, 5.251], [1.606, 5.473, 0.027], [11.679, 11.16, 5.637], [11.172, 8.06, 5.859], [8.839, 10.279, 10.634], [2.056, 8.255, 8.695], [1.055, 1.487, 6.006], [5.535, 7.822, 0.787], [4.49, 8.629, 6.557], [11.1, 11.499, 8.846], [12.433, 3.013, 12.26], [9.613, 5.846, 6.716], [3.361, 1.607, 7.625], [8.711, 7.264, 4.084], [1.336, 4.352, 10.044], [7.318, 3.984, 8.145], [1.196, 11.766, 7.659], [4.622, 4.739, 0.567], [9.633, 6.067, 1.441], [6.108, 11.943, 10.639], [0.459, 10.024, 10.001], [1.898, 7.807, 2.559], [8.321, 8.642, 1.282], [3.948, 5.831, 3.13], [11.526, 3.664, 6.456], [11.283, 5.762, 3.954], [5.641, 1.255, 4.168], [7.639, 7.437, 8.327], [6.638, 3.198, 11.614], [4.299, 11.49, 7.824], [5.022, 8.954, 9.242], [10.278, 3.537, 1.881], [7.323, 3.68, 5.054], [1.748, 9.67, 5.568], [11.683, 5.54, 8.789], [2.256, 11.999, 10.782], [1.205, 4.391, 2.856], [10.254, 8.878, 8.274], [11.278, 5.616, 11.488], [8.409, 11.039, 7.775], [2.088, 4.014, 5.425], [4.105, 10.96, 4.336], [9.241, 3.437, 10.981], [0.057, 10.197, 2.468], [3.969, 4.408, 7.751], [11.88, 0.856, 3.317], [9.85, 2.12, 8.671]], "Ti": [[0.761, 8.769, 1.552], [9.592, 10.443, 8.969], [7.329, 2.017, 4.228]]}}, "structure_relaxed_by_dft": {"cubic_cell_side_angstrom": 12.255, "positions_angstrom": {"Bi": [[11.715, 0.584, 7.284], [5.785, 9.732, 7.285], [0.489, 11.377, 4.023], [1.966, 3.291, 7.402], [0.117, 11.785, 10.518], [8.776, 7.869, 6.528], [5.39, 3.025, 7.197], [2.823, 12.227, 6.226], [4.901, 4.037, 10.633], [1.874, 3.4, 11.792], [2.05, 5.689, 4.146], [9.741, 1.439, 2.279], [8.121, 5.62, 9.121], [3.385, 8.841, 4.465], [2.495, 9.402, 10.322], [5.749, 11.537, 3.281], [9.581, 7.623, 12.244], [7.802, 1.87, 9.968], [6.02, 7.734, 10.867], [6.793, 7.771, 2.539], [5.158, 4.164, 2.577], [7.623, 11.258, 11.935], [8.575, 11.487, 5.376], [11.542, 5.715, 6.559], [3.895, 7.048, 8.298], [10.559, 7.714, 3.578], [0.403, 6.246, 10.252]], "La": [[3.365, 6.773, 0.817], [8.121, 4.316, 0.411], [11.136, 3.248, 9.985], [4.226, 0.233, 9.566], [11.718, 5.087, 1.331], [9.031, 2.993, 6.663], [0.196, 9.361, 7.27], [0.022, 2.863, 4.293], [8.788, 4.809, 3.694]], "O": [[6.058, 5.681, 9.891], [6.795, 5.561, 2.351], [7.962, 6.444, 11.413], [7.768, 1.094, 5.95], [8.013, 0.258, 3.39], [5.299, 2.281, 9.212], [0.288, 1.282, 9.236], [9.594, 2.444, 4.233], [8.719, 0.764, 11.632], [3.879, 7.045, 10.684], [7.419, 2.856, 2.478], [11.748, 7.576, 1.092], [1.949, 8.823, 0.103], [6.637, 10.569, 4.943], [1.564, 5.431, 0.014], [11.353, 11.044, 5.573], [10.982, 7.936, 5.717], [8.726, 10.08, 10.542], [1.953, 7.935, 8.441], [1.056, 1.475, 5.886], [5.46, 7.818, 0.76], [4.357, 8.405, 6.352], [10.95, 11.217, 8.703], [12.167, 2.942, 12.174], [9.392, 5.721, 6.531], [3.319, 1.611, 7.545], [8.519, 7.225, 4.099], [1.299, 4.233, 9.901], [7.233, 3.883, 8.038], [1.246, 11.506, 7.506], [4.516, 4.624, 0.613], [9.484, 6.177, 1.576], [6.094, 11.781, 10.615], [0.462, 9.732, 9.854], [1.816, 7.695, 2.584], [8.23, 8.696, 1.344], [3.952, 5.866, 3.188], [11.342, 3.582, 6.32], [11.162, 5.642, 3.895], [5.507, 1.244, 4.06], [7.311, 7.327, 8.062], [6.474, 3.018, 11.536], [4.374, 11.317, 7.587], [4.878, 8.86, 9.041], [10.01, 3.555, 1.807], [7.161, 3.583, 5.035], [1.615, 9.478, 5.326], [11.388, 5.388, 8.685], [2.272, 11.718, 10.646], [1.305, 4.322, 2.764], [10.09, 8.579, 8.229], [10.975, 5.58, 11.354], [8.321, 10.704, 7.567], [2.173, 3.909, 5.35], [3.876, 10.868, 4.092], [8.927, 3.58, 10.643], [12.209, 10.063, 2.445], [3.853, 4.38, 7.798], [11.714, 0.883, 3.157], [9.729, 1.98, 8.569]], "Ti": [[0.782, 8.708, 1.522], [9.444, 10.172, 8.851], [7.217, 1.959, 4.132]]}}, "notes_on_the_results": {"why_null": "Values of youngs_modulus_gpa, bulk_modulus_gpa and shear_modulus_gpa that aren't known to be sound are left out."}, "run_times": ["r²SCAN response to a field in our DFT code, 8 runs (97 to 99 atoms): 44 to 62 s each on one H100.", "r²SCAN+rVV10 relaxation in our DFT code, 4 runs (97 to 99 atoms): 128 to 245 s each on 8 vCPUs (AMD EPYC, Intel Xeon).", "r²SCAN+rVV10 force constants in our DFT code, along moves proposed by the learned potential PET-MAD-S 1.6, 4 runs (97 to 99 atoms): 176 to 623 s each on 8 vCPUs (AMD EPYC, Intel Xeon)."]}